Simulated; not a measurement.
{"series": "Core levels of the compounds MCl3, as free molecules", "what_changes": "the central atom M", "about": "These values are gathered from the members' own records, and the series may have further members that aren't given here. A pair of members is compared in the methods that have both. The methods disagree on it if two put it in opposite orders, each by more than any stated margin, and it's otherwise too close to tell if one is within that margin. Signs are counted likewise. A percentage is null where the mean size is within the margin. Agreement between methods doesn't show that they're right.", "quantities": [{"quantity": "Cl 2p3/2 binding energy from the vacuum level, in eV", "methods_and_checks": ["Plane-wave PAW DFT in VASP 6.6.1, as the difference of total energies with and without a core hole, corrected on a surface for the hole's periodic images. Each functional takes the same structure, which r²SCAN+rVV10 in our DFT code relaxed, mostly from a learned potential's proposal. Each element's binding energies are tied to one measured line, so the functionals' agreement on their size shows little, and it's their changes between members that test them. The runs have a frozen core, and on our test molecules r²SCAN's 2p shifts of Al, Si, P and S were on average 6 to 7% larger than all-electron PySCF's, by up to 0.6 eV, and some metals' were off by as large a share or more. A small shift whose initial- and final-state parts nearly cancel can be off by a larger one. A member with unlike atoms of an element gives the sort that its note names. Unless the quantity names an element, that atom can be of another element from one member to the next, as the one that binds comes first. Outside metals each face has its own zero, its vacuum level, so a change of binding energy between faces includes that of their potentials, and spectra wouldn't show it as it stands. Members can differ in their site and coverage, and their own records have the known errors."], "members": [{"member": "BCl3", "note": "2p3/2 of Cl bonded to B", "r²SCAN": 206.88, "HSE06": 206.89, "RPBE": 206.78, "PBEsol": 206.87}, {"member": "AlCl3", "note": "2p3/2 of Cl bonded to Al; its sort is unchecked against measurements", "r²SCAN": 206.43, "HSE06": 206.43, "RPBE": 206.34, "PBEsol": 206.44}, {"member": "PCl3", "note": "2p3/2 of Cl bonded to P", "r²SCAN": 206.39, "HSE06": 206.4, "RPBE": 206.29, "PBEsol": 206.38}, {"member": "AsCl3", "note": "2p3/2 of Cl bonded to As; its sort is unchecked against measurements", "r²SCAN": 206.03, "HSE06": 206.03, "RPBE": 205.93, "PBEsol": 206.03}, {"member": "InCl3", "note": "2p3/2 of Cl bonded to In; its sort is unchecked against measurements", "r²SCAN": 205.93, "HSE06": 205.93, "RPBE": 205.83, "PBEsol": 205.96}, {"member": "BiCl3", "note": "2p3/2 of Cl bonded to Bi; its sort is unchecked against measurements", "r²SCAN": 205.37, "HSE06": 205.37, "RPBE": 205.3, "PBEsol": 205.42}], "agreement": {"margin": 0.1, "all methods": {"on_each_member's_sign": {"agree": 6, "disagree": 0}, "on_each_pair's_order": {"agree": 13, "disagree": 0, "too_close_to_tell": 2}}, "HSE06 against r²SCAN": {"on_each_member's_sign": {"agree": 6, "disagree": 0}, "on_each_pair's_order": {"agree": 13, "disagree": 0, "too_close_to_tell": 2}, "mean_difference": 0.00333, "mean_absolute_difference_as_percent_of_the_mean_size": 0.0, "mean_absolute_difference_in_changes_between_members_as_percent_of_their_mean_size": 0.9}, "RPBE against r²SCAN": {"on_each_member's_sign": {"agree": 6, "disagree": 0}, "on_each_pair's_order": {"agree": 13, "disagree": 0, "too_close_to_tell": 2}, "mean_difference": -0.0933, "mean_absolute_difference_as_percent_of_the_mean_size": 0.0, "mean_absolute_difference_in_changes_between_members_as_percent_of_their_mean_size": 1.9}, "PBEsol against r²SCAN": {"on_each_member's_sign": {"agree": 6, "disagree": 0}, "on_each_pair's_order": {"agree": 13, "disagree": 0, "too_close_to_tell": 2}, "mean_difference": 0.0117, "mean_absolute_difference_as_percent_of_the_mean_size": 0.0, "mean_absolute_difference_in_changes_between_members_as_percent_of_their_mean_size": 4.6}}}]}